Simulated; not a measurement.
{"formula": "Sr2Rh4SbAs3", "space_group": "P-4m2", "property": "plasma frequency and Fermi velocity", "method": {"name": "r²SCAN", "program": "The DFT code and BoltzTraP2 26.3.1", "known_error": "In our tests on 28 metals, its plasma frequencies missed the measured ones by 13% in the median and were mostly too high, most of all in the magnets Fe and FeSn, at 1.7 and 2.6 times the measured."}, "notes": ["BoltzTraP2 interpolated the bands from 660 irreducible k-points. The sums over the Fermi surface are at 300 K, without spin–orbit coupling. The plasma frequency is Drude's, unscreened. All electrons are taken to have one mean free path λ, which isn't calculated. Correlations that make electrons heavier are left out.", "These are the figures of the magnetic order that is given, and can change much with that order.", "The remaining notes are on the crystal's structure and ground state.", "The magnetic orders were compared without spin–orbit coupling, which is strong on Rh, and can change which is lowest."], "caution": "The crystal's structure or ground state is in some doubt; see the notes after the results.", "values": {"plasma_frequency_eV": 3.91, "rms_fermi_velocity_1e5_m_per_s": 4.71, "resistivity_times_mean_free_path_1e-16_ohm_m2": 16.0, "lowest_plasma_frequency_eV": 2.35, "highest_plasma_frequency_eV": 4.49, "resistivity_times_mean_free_path_along_best_axis_1e-16_ohm_m2": 12.0, "resistivity_times_mean_free_path_along_worst_axis_1e-16_ohm_m2": 47.6, "spin_polarisation_of_current_percent": 9}, "structure": {"cell": {"a": 4.381, "c": 10.196}, "sites": [["Sr", "2g", 0, 0.5, 0.2464], ["Rh", "1a", 0, 0, 0], ["Rh", "1b", 0.5, 0.5, 0], ["Rh", "2g", 0, 0.5, 0.6317], ["Sb", "1c", 0.5, 0.5, 0.5], ["As", "1d", 0, 0, 0.5], ["As", "2g", 0, 0.5, 0.8753]], "relaxed_in": "r²SCAN", "starting_structure": "a calculated one from the Alexandria database"}, "ground_state": {"method": "r²SCAN", "program": "dft", "energy_above_hull_meV_per_atom": 70, "magnetic_order": "ferromagnetic", "kind_of_order_is_decided_in_this_method": false}, "notes_on_the_results": {"notes": ["The plasma frequency is 4.49 eV in the ab plane and 2.35 along c, with a root mean square of 3.91.", "The resistivity times λ is 12.0 × 10⁻¹⁶ Ω m² in the ab plane and 47.6 along c, with a harmonic mean of 16.0.", "The mean plasma frequency is 2.89 eV for the majority spin and 2.63 eV for the minority spin, which add in squares. In these sums the two spins have 0.30 and 0.22 states per eV and atom, with root-mean-square velocities of 4.56 and 4.90 × 10⁵ m/s. With one relaxation time, the current's spin polarisation is 9%, in favour of the majority spin.", "The remaining notes are on the crystal's structure and ground state.", "The magnetic order is undecided, since the lowest states are too close to rank with confidence. DFT often gives a metal weak moments that the real one lacks, so this one's may not be real."]}, "run_times": {"this_property": ["r²SCAN single point with band energies, 7 runs (10 atoms, 512 k-points, spin-polarised): from 24 s (bands at 50 k-points) to 72 s (bands at 320 k-points) on 16 vCPUs (AMD EPYC), summing to 6.6 min.", "BoltzTraP2, band interpolation and Boltzmann transport, 4 runs (10 atoms, 15 bands): from 7 s (50 irreducible k-points) to 10 s (660 irreducible k-points) on 4 vCPUs (AMD EPYC), summing to 33 s.", "Together these used 1.8 vCPU-hours."]}}